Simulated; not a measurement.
{"formula": "Nd(SO4)(OH)", "space_group": "P2_1/c", "property": "point defect", "of": {"defect": "interstitial H"}, "method": {"name": "r²SCAN supercell at one k-point, searched from several starting structures in PBEsol, corrected for its size, and set against HSE06's band edges", "program": "VASP 6.6.1, with our DFT code for the band edges and the permittivity, and pydefect 0.10.1 for the correction", "known_error": "Hydrogen's levels were 0.07 eV from measured ones on average in eight semiconductors, though in wide gaps it came out deep where a shallow state is also seen; formation energies were 0.5 eV off for Schottky and Frenkel pairs, nearly all in halides, and a like calculation of neutral oxygen vacancies was 0.8 eV off."}, "notes": ["Aligned by the mean electrostatic potential, HSE06's valence-band top lies 0.83 eV below r²SCAN's, and its conduction-band bottom 0.35 eV above r²SCAN's, whose gap is 6.21 eV with the supercell's settings. The 4f electrons of Nd are held in the core, so any band edge, level or trapping that they would bring is left out. Unless it is said below, a deep level stays put while those edges move, so its depth changes by that edge's shift.", "Only its likeliest places were calculated, so a lower one may have been missed. Only the nearest neighbours are listed, so longer bonds may be left out. HSE06 often makes so wide a gap too narrow, by a few tenths of an eV or, in the widest, by over 2 eV, so levels may lie further from one edge or both than is given, and one just inside the true gap may be missed. The edges' error also passes into the formation energies of charged states, and of those with a shallow or localised carrier.", "The remaining notes are on the crystal's structure and ground state.", "Nd is calculated as trivalent, with its 4f electrons held in the core, so their moment and levels are left out. Its PAW file is pslibrary's, regenerated with an added f projector that was set by agreement with VASP.", "The gap in r²SCAN is usually too narrow, but the 4f levels that are left out, above all Pr's and Tb's, can really lie inside a wide gap, and make the real one narrower still."], "caution": "Some of these results are doubtful; see the notes after them.", "structure": {"cell": {"a": 4.491, "b": 12.491, "c": 7.043, "beta": 111.34}, "sites": [["Nd", "4e", 0.1642, 0.0644, 0.3019], ["H", "4e", 0.2101, 0.6543, 0.9742], ["S", "4e", 0.4052, 0.1455, 0.8869], ["O", "4e", 0.198, 0.0687, 0.9488], ["O", "4e", 0.2278, 0.2455, 0.8185], ["O", "4e", 0.2363, 0.5852, 0.0413], ["O", "4e", 0.3014, 0.6654, 0.4386], ["O", "4e", 0.4717, 0.0963, 0.7157]], "relaxed_in": "r²SCAN", "starting_structure": "a measured one from the Crystallography Open Database"}, "values": {"host_band_gap_eV": 7.38, "stable_charges": null, "transition_levels": [{"charges": "+1/-1", "above_valence_band_eV": null, "below_conduction_band_eV": null}], "formation_energy_with_fermi_level_at_valence_band_top_eV": {"+1": null, "-1": 6.63}, "formation_energy_with_fermi_level_in_mid_gap_eV": null, "growth_for_these_energies": {"favours_the_defect": "most", "chemical_potentials_from_elements_at_0_K_eV": {"H": -0.71}, "in_equilibrium_with": ["H₂ gas at 1000 K and 1 bar"]}, "opposite_growth": {"chemical_potentials_from_elements_at_0_K_eV": {"H": -1.3}, "in_equilibrium_with": ["O₂ gas at 1000 K and 1 bar", "solid Nd₂(SO₄)₃ from the Materials Project", "solid Nd₂O₂(SO₄) (structure by analogy)"], "adds_to_formation_energy_eV": 0.59}}, "ground_state": {"method": "r²SCAN", "program": "our DFT code", "energy_above_hull_meV_per_atom": 0, "magnetic_order_without_4f_moments": "none"}, "notes_on_the_results": {"notes": ["Charges from +1 to −1 were calculated, in a supercell of 128 atoms whose images lie 9.6 Å apart. There, at one mean-value k-point, away from Γ, VASP relaxed about 14 defect structures with PBEsol, and then, with r²SCAN, the best at each charge that the defect held. A relaxation stops, often at its first step in the second functional, once it is predicted to gain under 4 meV more in the first or 8 meV in the second, and that gain is counted. One that runs out of steps may have up to 50 meV left. The size correction (after Kumagai and Oba) uses a static permittivity of 7.7 to 10.5 by axis.", "At a charge of +1, it has 1 O at 1.00 Å. At a charge of −1, it has 1 H at 0.76 Å, and one H atom has moved 0.8 Å towards it.", "A separate search, for the crystal's doping limits, found this defect lower, with a formation energy at the valence-band top of −2.44 eV at a charge of +1. So which charges are stable isn't settled, nor is any level or energy that this undercuts.", "These numbers aren't settled, and are only for information. The charges that came out stable are +1 and −1. With the Fermi level at the valence-band top, the formation energy came out at −1.92 eV at a charge of +1. Counted from the valence-band top, the runs put the level (+1/−1) at 4.28 eV. In mid-gap the formation energy came out at 1.77 eV.", "With the Fermi level at the valence-band top, the formation energy is 3.47 eV at a charge of 0. By these runs that charge is never stable.", "H₂ and O₂ are taken as no richer than at 1000 K and 1 bar, and all else is at 0 K. Steam and hydrogen's other gaseous compounds are counted only as solids at 0 K, so in a crystal that hydrogen reduces easily the true formation energy is higher. With the Fermi level less than 0.75 eV below the conduction-band bottom its energy is below zero, so it would form until it had pushed the Fermi level back.", "At −1 the search also started from H₂, which this H may form by taking one of the host's protons. Where that left a charge with several likely forms, r²SCAN relaxed each, and chose among them. A lower form that none of the starts leads to isn't ruled out."]}, "run_times": {"this_property": ["Our DFT code, r²SCAN single point (32 atoms, 24 k-points): 28 s on 4 vCPUs (Intel Xeon).", "Our DFT code, HSE06 single point with band energies (32 atoms, 12 k-points, bands at 4 k-points): 2.2 min on 16 vCPUs (Intel Xeon).", "Our DFT code, r²SCAN single point with band energies (32 atoms, 56 k-points, bands at 4 k-points): 10 s on 16 vCPUs (Intel Xeon).", "Our DFT code, r²SCAN DFPT Γ-point phonons, permittivity and Born charges with their ground state (32 atoms, 24 k-points): 18 min on 16 vCPUs (Intel Xeon).", "pydefect, finite-size charge corrections, 14 runs: 2 to 5 s each on 4 vCPUs (AMD EPYC), summing to 40 s.", "Its runs, timed or not, include those on the perfect crystal, and any on an element, but not those behind its hull of competing phases."]}}